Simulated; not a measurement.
{"formula": "Tl2ReOCl5", "space_group": "I4mm", "property": "band gap", "method": {"name": "HSE06, without phonons or spin–orbit coupling, but for the values that name the coupling", "program": "dft", "known_error": "We have no test on such crystals, and in our tests on other compounds of early transition metals HSE06 was usually wider than the measured gap, mostly an edge of absorption, by 0.4 to 1.0 eV."}, "notes": ["The change that spin–orbit coupling makes to the gap is from HSE06 made self-consistent with it.", "In our tests on five halides of Tl or Pb, HSE06's gap with the coupling was 0.4 to 1.0 eV narrower than the measured one.", "Coordinates of k are in the reciprocal axes of the conventional cell."], "structure": {"cell": {"a": 7.042, "c": 8.934}, "sites": [["Tl", "4b", 0, 0.5, 0], ["Re", "2a", 0, 0, 0.2284], ["O", "2a", 0, 0, 0.0406], ["Cl", "2a", 0, 0, 0.5014], ["Cl", "8c", 0.2383, 0.2383, 0.2527]], "relaxed_in": "r²SCAN+rVV10", "starting_structure": "a calculated one from the Alexandria database"}, "values": {"band_gap_eV": 1.95, "gap_type": "indirect", "valence_top_at": "zone-boundary point k = (0, 0, 1)", "conduction_bottom_at": "Γ", "least_direct_gap_eV": 2.3, "least_direct_gap_at": "zone-boundary point k = (0.5, 0.5, 0)", "band_gap_with_spin_orbit_eV": 1.87, "least_direct_gap_with_spin_orbit_eV": 2.33}, "ground_state": {"method": "r²SCAN+rVV10", "program": "dft", "energy_above_hull_meV_per_atom": 68, "band_gap_eV": 0.87, "band_gap_with_spin_orbit_eV": 0.78, "magnetic_order": "none"}, "run_times": {"this_property": ["HSE06 single point with band energies (9 atoms, 75 k-points, bands at 4 k-points): 17 s on 16 vCPUs (AMD EPYC).", "HSE06 single point (9 atoms, 16 k-points): 8 s on 16 vCPUs (Intel Xeon).", "HSE06+SOC single point (9 atoms, 16 k-points): 95 s on 16 vCPUs (Intel Xeon).", "Together these used 32 vCPU-minutes."]}}